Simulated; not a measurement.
{"property": "migration barrier, by several methods", "host": "ZnS", "host_structure": "zinc-blende", "defect": "interstitial Pt", "charge": 0, "unpaired_electrons": 0, "definition": "The highest point of the lowest path that was found on which the guest can travel without end in at least one direction, counted from the defect's lowest form (a form is a relaxed local minimum), at a fixed charge and spin. As for diffusion in equilibrium, the path needn't pass through that form, though a guest that starts there has to get out of it first. The guest may take a host atom's site while that atom stays beside it (within 3.3 Å for the lowest form, unless the path has a lower one, and about 4.7 Å on the way, or 0.3 Å more in the larger cell). It leaves out the energy to form the defect, and any trapping at others. That path is r²SCAN's, for travel in all three dimensions. A rough first look in r²SCAN tried the charges +2, +1 and 0. This one was taken as the lowest of those over part of the gap. It needn't be the stable one at a given Fermi level.", "in_every_method": "The structures are r²SCAN's, in fixed supercells on the host's r²SCAN lattice, and the other methods' values are at those. A method shares the doubts of those that it builds on. There is no zero-point, thermal or spin–orbit term, and the two functionals have no added dispersion term. The values are for supercells with no spin polarisation, and a state with opposite moments on two parts of the defect can be lower.", "check_against_measurements": "Only the two functionals were set against measurements of anything like this defect. The search can miss a lower form or path, which no later method would mend, and a measured barrier can include trapping or be along a harder direction.", "methods": [{"method": "r²SCAN", "program": "dft", "how": "Plane-wave PAW DFT, on the host's r²SCAN lattice, with the supercell fixed and all atoms free. Forms were relaxed from many starts and joined by climbing-image elastic bands, in r²SCAN at 420 eV, in 64 sites with 2×2×2 k-points. The search then went on from its low forms and hops in 216 sites with one mean-value k-point. In all it took 63 relaxations and 45 bands in r²SCAN. r²SCAN's barrier is from single points on the deciding structures, at 520 eV with 2×2×2 k-points. Those runs were made earlier, and aren't among the times below.", "known_error": "It missed 10 loosely measured barriers of interstitials, most in nitrides, by 0.43 eV on average (at worst 1.15 too low).", "barrier_eV": 1.05}, {"method": "HSE06", "program": "dft", "how": "r²SCAN's value, plus the change from r²SCAN to HSE06 in self-consistent single points, in 64 sites at 520 eV with 2×2×2 k-points.", "known_error": "With its own structures it did about as well as r²SCAN on those.", "barrier_eV": 1.04}, {"method": "RPA+ on r²SCAN's orbitals", "program": "dft", "how": "r²SCAN's value, plus the change from r²SCAN to exact exchange with random-phase correlation and a local short-range correction, evaluated once on r²SCAN's orbitals. That is for the whole cell of 64 sites at 500 eV, without the cores' correlation, at the one k-point (½, ½, 0).", "known_error": "It wasn't checked on this sort of defect, and was no nearer than r²SCAN to other guests' measured barriers. Another k-point moved its change by up to 0.24 eV in a test with a small gap, and by 0.03 or less in four others.", "barrier_eV": 1.03, "each_run_with_its_scf": ["14.7 minutes on 32 vCPUs, with 18 GiB", "17.1 minutes on 32 vCPUs, with 18 GiB"]}, {"method": "RPA+ on HSE06's orbitals", "program": "dft", "how": "HSE06's value, plus the change from HSE06 to exact exchange with random-phase correlation and a local short-range correction, evaluated once on HSE06's orbitals. That is for the whole cell of 64 sites at 500 eV, without the cores' correlation, at the one k-point (½, ½, 0).", "known_error": "It wasn't checked on this sort of defect, and was no nearer than r²SCAN to other guests' measured barriers. Other k-points moved its change by up to 0.05 eV in five hops in Si and Ge.", "barrier_eV": 1.05, "each_run_with_its_scf": ["14.8 minutes on 32 vCPUs, with 24 GiB", "22.3 minutes on 32 vCPUs, with 24 GiB"]}, {"method": "CCSD(T) embedded in RPA+", "program": "dft", "how": "The value in RPA+ on HSE06's orbitals, plus the change when coupled cluster with singles, doubles and perturbative triples replaces it for 62 electrons on and around 1 Pt, 3 S and 2 Zn, in the same cell and at the same k-point. It keeps about 8 to 11 virtual natural orbitals for each occupied one, with an MP2 correction for more. The rest of the crystal stays in RPA+.", "known_error": "It wasn't checked on this sort of defect, and was no nearer than r²SCAN to other guests' measured barriers. A larger region or more virtual orbitals moved it by up to 0.03 eV in five simple closed-shell hops.", "barrier_eV": 1.03, "each_run_with_its_scf_and_rpa": ["53.7 minutes on 32 vCPUs, with 42 GiB", "72.5 minutes on 32 vCPUs, with 39 GiB"]}], "warnings_in_those_runs": {"correlation_precision": "With these settings, the correlated method runs partly below double precision."}, "structures": {"about": "r²SCAN's places in the smaller cell, in Å, of the atoms near the change, at the minimum and then at the saddle, where like atoms are paired by nearness. The saddle needn't lie beside the minimum, so the arrows needn't show a single hop, and an atom's periodic image may be nearer to the guest than the place that is shown. A star marks CCSD(T)'s region.", "unit_cell_ang": [[5.389, 0.0, 0.0], [0.0, 5.389, 0.0], [0.0, 0.0, 5.389]], "supercell_ang": [[0.0, -10.778, 0.0], [-10.778, 0.0, 0.0], [0.0, 0.0, -10.778]], "atoms": ["Pt* 0.00 0.00 0.00 → -0.50 -0.56 0.94", "S* 1.75 -0.08 1.46 → 1.69 -0.10 1.40", "S* -1.46 -0.08 -1.75 → -1.25 -0.35 -1.59", "Zn* 0.15 -2.32 -0.15 → 0.09 -2.16 -0.66", "Zn* 0.08 1.11 2.58 → 0.14 1.19 2.69", "S* -1.30 -3.20 1.30 → -1.25 -3.09 1.15", "Zn -2.58 1.11 -0.09 → -2.49 1.01 -0.05", "Zn -2.53 -1.63 2.53 → -2.49 -1.55 2.51", "S -1.24 2.52 1.24 → -1.23 2.50 1.26", "Zn 2.88 1.11 -0.17 → 2.85 1.10 -0.15", "Zn 0.17 1.11 -2.88 → 0.14 1.04 -2.84", "S -1.21 -0.30 3.90 → -1.23 -0.24 4.00", "S 1.51 2.46 -1.52 → 1.46 2.40 -1.49"]}, "run_times": ["r²SCAN single point, in the DFT code, 2 runs (65 atoms): 18 s each on 16 vCPUs (AMD EPYC).", "HSE06 single point, in the DFT code, 2 runs (65 atoms): 111 to 115 s each on 16 vCPUs (AMD EPYC).", "RPA+ single point on r²SCAN's orbitals, in the DFT code, 2 runs (65 atoms): 885 to 1,027 s each on 32 vCPUs (AMD EPYC).", "RPA+ single point on HSE06's orbitals, in the DFT code, 2 runs (65 atoms): 891 to 1,339 s each on 32 vCPUs (AMD EPYC).", "CCSD(T) within RPA+ single point on HSE06's orbitals, in the DFT code, 2 runs (65 atoms): 3,223 to 4,353 s each on 32 vCPUs (AMD EPYC)."]}